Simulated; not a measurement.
{"formula": "C14H17N3S", "space_group": "P-1", "property": "spin–orbit splittings at the band edges", "method": {"name": "r²SCAN with spin–orbit coupling", "program": "dft", "known_error": "In our tests on 11 semiconductors with no atom heavier than tellurium, r²SCAN's split-off energies were typically 5% under the measured ones (in Carrier and Wei, arXiv:cond-mat/0403409), while its gaps are usually too narrow, and its spin splittings have had only one test against measurement (Sakano et al., arXiv:1205.3005)."}, "notes": ["The bands, and so the gap, were made self-consistent with spin–orbit coupling, with no atom moved.", "The crystal has an inversion, which with time reversal keeps every level twofold, so no band's spins are split.", "Coordinates of k are in the reciprocal axes of the conventional cell."], "caution": "The crystal's structure or ground state is in some doubt; see the notes after the results.", "values": {"r²SCAN_gap_without_the_coupling_eV": 1.87, "r²SCAN_gap_with_the_coupling_eV": 1.87, "valence_top_at": "near k = (0.04, 0.25, −0.29)", "conduction_bottom_at": "zone-boundary point k = (0, 0.5, −0.5)", "valence_spin_splitting_meV": 0, "valence_spin_splitting_coefficient_α_eV_Å": 0, "conduction_spin_splitting_meV": 0, "conduction_spin_splitting_coefficient_α_eV_Å": 0}, "structure": {"cell": {"a": 8.587, "b": 8.328, "c": 10.686, "alpha": 85.18, "beta": 69.2, "gamma": 65.82}, "sites": [["C", "2i", 0.0057, 0.0091, 0.3106], ["C", "2i", 0.0309, 0.1744, 0.1105], ["C", "2i", 0.0621, 0.8401, 0.7566], ["C", "2i", 0.1069, 0.5305, 0.1741], ["C", "2i", 0.1968, 0.0536, 0.0187], ["C", "2i", 0.2311, 0.6975, 0.6732], ["C", "2i", 0.224, 0.23, 0.3969], ["C", "2i", 0.2354, 0.4759, 0.2525], ["C", "2i", 0.277, 0.1115, 0.8933], ["C", "2i", 0.2933, 0.8766, 0.0424], ["C", "2i", 0.2971, 0.2446, 0.504], ["C", "2i", 0.4381, 1.0034, 0.7991], ["C", "2i", 0.4525, 0.7666, 0.9491], ["C", "2i", 0.4689, 0.1752, 0.1771], ["H", "2i", -0.0103, 0.4976, 0.224], ["H", "2i", 0.0341, 0.6989, 0.9264], ["H", "2i", 0.0557, 0.6732, 0.1672], ["H", "2i", 0.0779, 0.3131, 0.4273], ["H", "2i", 0.1629, 0.5423, 0.3531], ["H", "2i", 0.176, 0.4674, 0.0723], ["H", "2i", 0.1959, 0.806, 0.499], ["H", "2i", 0.2106, 0.2471, 0.8715], ["H", "2i", 0.242, 0.8242, 0.1364], ["H", "2i", 0.2277, 0.2017, 0.5986], ["H", "2i", 0.2388, 0.0958, 0.3829], ["H", "2i", 0.2761, 0.3805, 0.5217], ["H", "2i", 0.3471, 0.5176, 0.2065], ["H", "2i", 0.3988, 0.6256, 0.4754], ["H", "2i", 0.4435, 0.1634, 0.4733], ["H", "2i", 0.4918, 0.0562, 0.7056], ["H", "2i", 0.5208, 0.6335, 0.9736], ["N", "2i", 0.0564, 0.8882, 0.3709], ["N", "2i", 0.2822, 0.7165, 0.5412], ["N", "2i", 0.3124, 0.2866, 0.2686], ["S", "2i", 0.3538, 0.5201, 0.7373]], "relaxed_in": "r²SCAN+rVV10", "starting_structure": "a measured one from the Crystallography Open Database"}, "ground_state": {"method": "r²SCAN+rVV10", "program": "dft", "energy_above_hull_meV_per_atom": 174, "magnetic_order": "none"}, "notes_on_the_results": {"notes": ["Without the coupling, neither edge is a threefold level that lies clear of the other bands, so no split-off energy is given.", "The remaining notes are on the crystal's structure and ground state.", "Its volume ends 8% smaller and its cell's b ends 6% shorter than in the measured structure from which it began. The calculation leaves out thermal and zero-point expansion.", "In our tests on crystals of molecules, so narrow a gap in r²SCAN+rVV10 was typically 25 to 40% narrower than HSE06's, which may itself be too narrow."]}, "run_times": {"this_property": ["r²SCAN single point, 2 runs (70 atoms): 12 s (18 k-points) and 38 s (75 k-points) on 16 vCPUs (Intel Xeon).", "r²SCAN single point with band energies, 2 runs (70 atoms, 18 k-points): 18 s (bands at 40 k-points) and 46 s (bands at 97 k-points) on 16 vCPUs (Intel Xeon).", "r²SCAN+SOC single point with band energies (70 atoms, 18 k-points, with a search for the band edges over many further k-points): 23 s on 16 vCPUs (Intel Xeon).", "Together these used 37 vCPU-minutes."]}}